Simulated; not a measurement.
{"formula": "Sr3Pd4Ga2", "space_group": "C2/m", "property": "Bader charges", "method": {"name": "r²SCAN, with Bader's analysis of the density", "program": "our DFT code", "known_error": "In our tests on over 100 crystals, our DFT code's and VASP's mean charges of an element differed by 0.01 e in the median, and by about 0.3 e at most, in perchlorates, where our DFT code's match a calculation with all the electrons."}, "notes": ["Sites are numbered by element in the order of the structure's list, and are given only where an element's atoms differ by 0.05 e or more.", "A Bader charge is not an oxidation state: in a salt it's usually smaller, and in an alloy it also counts how the atoms share the space.", "Our own script averages the atoms' charges, and gives any maximum of the density on a bond between two like atoms of a non-metal or metalloid to those atoms.", "Electrons between the atoms, as in an electride, count as an atom's unless the density has a maximum there."], "structure": {"cell": {"a": 11.074, "b": 4.355, "c": 8.84, "beta": 101.11}, "sites": [["Sr", "2a", 0, 0, 0], ["Sr", "4i", 0.3796, 0, 0.6163], ["Pd", "4i", 0.0931, 0, 0.6435], ["Pd", "4i", 0.2689, 0, 0.9132], ["Ga", "4i", 0.3169, 0, 0.2136]], "relaxed_in": "r²SCAN", "starting_structure": "a calculated one from the Alexandria database"}, "values": {"mean_charges_e": {"Sr": 1.34, "Pd": -0.99, "Ga": -0.03}, "charges_of_unlike_sites_e": {"Sr1": 1.39, "Sr2": 1.32, "Pd1": -1.1, "Pd2": -0.88}, "mean_basin_volumes_Å3": {"Sr": 20.4, "Pd": 26.2, "Ga": 21.5}}, "ground_state": {"method": "r²SCAN", "program": "our DFT code", "energy_above_hull_meV_per_atom": 11, "magnetic_order": "none"}, "run_times": {"this_property": ["Our DFT code, r²SCAN single point with Bader charges (9 atoms, 480 k-points): 13 s on 16 vCPUs (AMD EPYC)."]}}